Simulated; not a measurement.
{"formula": "Y2MgVO6", "space_group": "C2/m", "property": "effective masses", "method": {"name": "r²SCAN+U without spin–orbit coupling or phonons, as the bare bands' conductivity masses, averaged over each edge's carriers at 300 K", "program": "The DFT code and BoltzTraP2 26.3.1"}, "notes": ["A carrier's mass is the harmonic mean over directions.", "The distance to the next band is the least at one k-point, among the states within 0.1 eV of the edge.", "The masses are averaged over magnetic domains.", "The moments are held in their order, which a real crystal may have lost at 300 K. Another order, even of nearly the same energy, can halve or double a heavy mass.", "Values are capped at 50 mₑ. A heavier mass is only rough, and the interpolation's noise can make it far too light.", "These masses can depend strongly on the U, and with the same U two codes differed by a quarter in one of our tests. Real carriers in such a crystal may hop as small polarons, which are left out.", "The remaining notes are on the crystal's structure and ground state.", "r²SCAN+U can choose the wrong magnetic order, or give one to a crystal that really has none.", "A U can give moments to a compound with one d electron that really has none, as it does the metal SrVO₃, and VO₂, whose ions really pair."], "caution": "Some of these results are doubtful; see the notes after them.", "values": {"electron_mass_mₑ": 5.4, "electron_masses_by_direction_mₑ": {"at 4° from the normal to the bc plane": 4.1, "along b": 6.4, "at 4° from c": 6.6}, "electron_density_of_states_mass_mₑ": 6.0, "effective_density_of_conduction_states_at_300_K_per_cm3": 3.7e+20, "distance_to_the_next_conduction_band_of_its_spin_eV": 0.07, "hole_mass_mₑ": 18, "hole_masses_by_direction_mₑ": {"along b": 8.2, "at 15° from the normal to the ab plane": 26, "at 15° from a": "over 50"}, "hole_density_of_states_mass_mₑ": 18, "effective_density_of_valence_states_at_300_K_per_cm3": 1.9e+21, "distance_to_the_next_valence_band_of_its_spin_eV": 1.43}, "structure": {"cell": {"a": 9.347, "b": 5.411, "c": 5.407, "beta": 125.19}, "sites": [["Y", "4i", 0.2503, 0, 0.7779], ["Mg", "2a", 0, 0, 0], ["V", "2d", 0, 0.5, 0.5], ["O", "4i", 0.2658, 0, 0.3783], ["O", "8j", 0.065, 0.2533, 0.8106]], "relaxed_in": "r²SCAN+U (U = 1 eV on V)", "starting_structure": "a calculated one from the Alexandria database"}, "ground_state": {"method": "r²SCAN+U", "program": "dft", "energy_above_hull_meV_per_atom": 58, "magnetic_order": "antiferromagnetic"}, "notes_on_the_results": {"notes": ["Holes: 8.15 mₑ along b, 25.5 at 15° from the normal to the ab plane and 310 at 15° from a, with a harmonic mean of 18.2. Their density-of-states mass, with all bands and valleys, is 17.6 mₑ. At the edge's own wavevector, the next band of its spin lies 1.86 eV lower. Among the states within 0.1 eV of the edge, that vertical distance falls to about 1.43 eV.", "The gap of these bands, 1.36 eV, is well under HSE06's, 3.01, but HSE06 can overstate the gaps of such compounds, so either may be the nearer.", "The magnetic cell is twice as large as the crystal's primitive cell. That folds the bands, so the next band can be the same one, brought from another wavevector."], "on_the_method": {"known_error": "We have no test on magnets or on bands as narrow as its electrons' and holes', whose masses depend strongly on the functional and the U, and whose real carriers often hop as small polarons."}}, "run_times": {"this_property": ["r²SCAN+U single point with band energies, 4 runs (20 atoms, 192 k-points, spin-polarised): from 29 s (bands at 122 k-points) to 55 s (bands at 320 k-points) on 16 vCPUs (AMD EPYC), summing to 3.0 min.", "BoltzTraP2, band interpolation and Boltzmann transport (20 atoms, 6 bands, 388 irreducible k-points): 4 s on 4 vCPUs (AMD EPYC).", "Together these used 48 vCPU-minutes."]}}